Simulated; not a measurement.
{"formula": "SrHf4(AsO4)6", "space_group": "R-3", "property": "large polarons", "method": {"name": "r²SCAN, by Fröhlich's model and Feynman's solution of it, from the band masses, the Born charges and the vibrations at Γ", "program": "dft", "known_error": "In our tests on six simple semiconductors and halides, the electrons' coupling lay within 20% of the value that follows from measurements in five (listed by Devreese, arXiv:cond-mat/0004497) and was half of it in CuCl (whose measured phonon we took from memory), and holes, edges of d or f bands and compounds of Pb, Bi or Po weren't tested."}, "notes": ["Spin–orbit coupling is left out. Where an edge is made of the levels of Hf or As, other than s levels, it can change that carrier's mass severalfold, and the other values change with the mass.", "Masses are in electron masses, at the polar phonons' energy from each band edge, and α is the Fröhlich coupling. The model leaves out short-range forces, which can trap a carrier whatever its α.", "Here k is in the reciprocal vectors of the cell that is given.", "The remaining notes are on the crystal's structure and ground state.", "The gap in r²SCAN is typically 20 to 30% too narrow, by our tests."], "caution": "Some of these results are doubtful; see the notes after them.", "structure": {"cell": {"a": 8.931, "c": 23.975}, "sites": [["Sr", "3a", 0, 0, 0], ["Hf", "6c", 0, 0, 0.1466], ["Hf", "6c", 0, 0, 0.3553], ["As", "18f", 0.0058, 0.2863, 0.748], ["O", "18f", 0.0044, 0.8119, 0.1914], ["O", "18f", 0.0148, 0.182, 0.0866], ["O", "18f", 0.0746, 0.2184, 0.4012], ["O", "18f", 0.0819, 0.2162, 0.6963]], "relaxed_in": "r²SCAN", "starting_structure": "a guess, made by putting other elements into another crystal's structure, and relaxing or resizing it with learned potentials"}, "values": {"electron_frohlich_coupling": 3.17, "electron_polaron_binding_meV": 177, "electron_polaron_mass_m_e": 1.1, "hole_frohlich_coupling": null, "hole_polaron_binding_meV": null, "hole_polaron_mass_m_e": null, "mean_longitudinal_polar_phonon_meV": 53}, "ground_state": {"method": "r²SCAN", "program": "dft", "energy_above_hull_meV_per_atom": 0, "magnetic_order": "none"}, "notes_on_the_results": {"notes": ["ε∞ is 2.99 and ε₀ is 10.7, and 1/ε∞ − 1/ε₀, as a mean over directions, is 0.241. The longitudinal polar modes that screen most lie between 22 and 121 meV. One mean stands for them only roughly.", "Electrons, at Γ: the conductivity mass is 0.57, and α uses ⟨√m⟩² = 0.57. Summed over the polar modes, α is 3.17, and with a mean phonon of 53 meV the length √(ħ/2mω) is 11.2 Å. The polaron is bound by 177 meV, and its mass is 1.1.", "Holes, at the zone-boundary point k = (0, 0.5, 1): the conductivity mass is 14, and α uses ⟨√m⟩² = 23. Summed over the polar modes, α is 20.05, and with a mean phonon of 54 meV the length √(ħ/2mω) is 1.7 Å. The polaron is bound by 2440 meV, and its mass is 120000. With the band's anisotropy, the coupling is taken to add to the polaron's mass as α = 26.25 would in a round band. By direction and band, the masses run from about 7.2 to 160 or more, so one mass stands for them only roughly. The polaron's binding and mass are unsure, since so strongly coupled a carrier may well trap itself and hop, which a large polaron's model doesn't describe. None of these numbers for the holes counts as a value, since in r²SCAN another valley at a point near k = (0.06, 0.25, 0.42), or a flat stretch of the band, lies within 0.05 eV of their edge, and the model leaves that out."]}, "run_times": {"this_property": ["r²SCAN DFPT Γ-point phonons, permittivity and Born charges with their ground state (35 atoms, 16 k-points, further k-points of its own for the field's response): 2.9 min on 16 vCPUs (Intel Xeon).", "r²SCAN single point with band energies, 4 runs (35 atoms, 16 k-points): from 8 s (bands at 15 k-points) to 2.5 min (bands at 189 k-points) on 16 vCPUs, summing to 3.7 min.", "Together these used 1.7 vCPU-hours."]}}